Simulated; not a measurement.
{"formula": "C14H18N12O8Zn", "space_group": "P-1", "property": "effective masses", "method": {"name": "r²SCAN+rVV10 without spin–orbit coupling or phonons, as the bare bands' conductivity masses, averaged over each edge's carriers at 300 K", "program": "The DFT code and BoltzTraP2 26.3.1"}, "notes": ["A carrier's mass is the harmonic mean over directions.", "The distance to the next band is the least at one k-point, among the states within 0.1 eV of the edge.", "A density-of-states mass gives the effective density of states at 300 K, and can lie under the conductivity mass where a band isn't parabolic.", "Values are capped at 50 mₑ. A heavier mass is only rough, and the interpolation's noise can make it far too light.", "Coordinates of k are in the reciprocal axes of the conventional cell.", "The remaining notes are on the crystal's structure and ground state.", "The gap in r²SCAN+rVV10 is typically 20 to 30% too narrow, by our tests."], "caution": "Some of these results are doubtful; see the notes after them.", "structure": {"cell": {"a": 7.352, "b": 8.437, "c": 8.569, "alpha": 74.46, "beta": 84.52, "gamma": 88.32}, "sites": [["Zn", "1a", 0, 0, 0], ["C", "2i", 0.0169, 0.8627, 0.3723], ["C", "2i", 0.0646, 0.7583, 0.5178], ["C", "2i", 0.1739, 0.6992, 0.2327], ["C", "2i", 0.2152, 0.5924, 0.3802], ["C", "2i", 0.3089, 0.4376, 0.3836], ["C", "2i", 0.3311, 0.8564, 0.842], ["C", "2i", 0.4692, 0.117, 0.2256], ["O", "2i", 0.0867, 0.1989, 0.0714], ["O", "2i", 0.2541, 0.7259, 0.842], ["O", "2i", 0.2628, 0.973, 0.8944], ["O", "2i", 0.3218, 0.3835, 0.8535], ["N", "2i", 0.0736, 0.8336, 0.2299], ["N", "2i", 0.1627, 0.6225, 0.5229], ["N", "2i", 0.3333, 0.376, 0.2553], ["N", "2i", 0.3679, 0.3333, 0.5184], ["N", "2i", 0.4072, 0.2319, 0.3181], ["N", "2i", 0.4312, 0.2036, 0.4748], ["H", "2i", 0.0705, 0.0311, 0.6314], ["H", "2i", -0.0274, 0.2559, 0.0949], ["H", "2i", 0.019, 0.7817, 0.6338], ["H", "2i", 0.1686, 0.2766, 0.987], ["H", "2i", 0.2203, 0.6739, 0.118], ["H", "2i", 0.3251, 0.3693, 0.7441], ["H", "2i", 0.384, 0.1326, 0.1253], ["H", "2i", 0.3101, 0.5014, 0.8407], ["H", "2i", 0.4538, -0.0065, 0.3064]], "relaxed_in": "r²SCAN+rVV10", "starting_structure": "a measured one from the Crystallography Open Database"}, "values": {"electron_mass_mₑ": 11, "electron_masses_by_direction_mₑ": {"at 2° from a": 5.8, "along b": 12, "normal to the ab plane": 49}, "electron_density_of_states_mass_mₑ": 7.1, "effective_density_of_conduction_states_at_300_K_per_cm3": 4.7e+20, "conduction_bottom_at": "zone-boundary point k = (0, 0.5, 0.5)", "distance_to_the_next_conduction_band_eV": 0.21, "hole_mass_mₑ": 6.1, "hole_masses_by_direction_mₑ": {"at 3° from [1−1−1]": 2.6, "at 16° from [1−11]": 9.6, "at 14° from [110]": "over 50"}, "hole_density_of_states_mass_mₑ": 8.2, "effective_density_of_valence_states_at_300_K_per_cm3": 5.9e+20, "valence_top_at": "zone-boundary point k = (0, 0, 0.5)", "distance_to_the_next_valence_band_eV": 0.07}, "ground_state": {"method": "r²SCAN+rVV10", "program": "dft", "energy_above_hull_meV_per_atom": 236, "magnetic_order": "none"}, "notes_on_the_results": {"notes": ["Holes, whose edge lies at the zone-boundary point k = (0, 0, 0.5): 2.63 mₑ at 3° from [1−1−1], 9.58 at 16° from [1−11] and 150 at 14° from [110], with a harmonic mean of 6.10. Their density-of-states mass, with all bands and valleys, is 8.18 mₑ. At the edge's own wavevector, the next band lies 0.27 eV lower. Among the states within 0.1 eV of the edge, that vertical distance falls to about 0.07 eV.", "The remaining notes are on the crystal's structure and ground state.", "Its volume ends 8% smaller and its cell's c ends 6% shorter than in the measured structure from which it began. The calculation leaves out thermal and zero-point expansion."], "on_the_method": {"known_error": "We have no test on bands as narrow as its electrons' and holes', whose masses depend strongly on the functional, and whose real carriers often hop as small polarons."}}, "run_times": {"this_property": ["r²SCAN+rVV10 single point with band energies, 5 runs (53 atoms, 18 k-points): from 18 s (bands at 67 k-points) to 47 s (bands at 297 k-points) on 16 vCPUs (AMD EPYC), summing to 2.9 min.", "BoltzTraP2, band interpolation and Boltzmann transport (53 atoms, 6 bands, 385 irreducible k-points): 5 s on 4 vCPUs (AMD EPYC).", "Together these used 47 vCPU-minutes."]}}